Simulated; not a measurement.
{"formula": "Ra2B5O9I", "space_group": "Pnn2", "property": "point defect", "of": {"defect": "K on Ra's site", "site": ["Ra", "4c", 0.2235, 0.5451, 0.1549]}, "method": {"name": "HSE06 supercell at one k-point, with the atoms held where r²SCAN left them after a search in PBEsol, and corrected for its size", "program": "VASP 6.6.1, with our DFT code for the band gap and the permittivities, and pydefect 0.10.1 for the correction", "known_error": "Only two deep acceptors' levels were checked, which were 0.06 and 0.13 eV deeper than measured; it binds localised holes less deeply than our study in r²SCAN, by up to 2 eV in the widest gaps."}, "notes": ["Only the nearest neighbours are listed, so longer bonds may be left out.", "The remaining notes are on the crystal's structure and ground state.", "Nearly all the compounds of Ra from which the hull is built are copies of like elements' compounds, so a missing competing phase is likelier than usual.", "The gap in r²SCAN is typically 20 to 30% too narrow, by our tests.", "With spin–orbit coupling a gap in r²SCAN is usually too narrow, so it needn't be nearer the real one than the gap without."], "caution": "Some of these results are doubtful; see the notes after them.", "values": {"host_band_gap_eV": 5.35, "stable_charges": [0, -1], "further_charges_may_be_stable": true, "transition_levels": [{"charges": "0/-1", "above_valence_band_eV": null, "below_conduction_band_eV": null}]}, "structure": {"cell": {"a": 12.027, "b": 11.881, "c": 6.745}, "sites": [["Ra", "4c", 0.0218, 0.2125, 0], ["Ra", "4c", 0.2235, 0.5451, 0.1549], ["B", "4c", 0.0477, 0.7324, 0.4697], ["B", "4c", 0.1763, 0.2963, 0.5], ["B", "4c", 0.216, 0.7156, 0.6782], ["B", "4c", 0.232, 0.8121, 0.3431], ["B", "4c", 0.2571, 0.9851, 0.1334], ["O", "4c", 0.062, 0.2763, 0.418], ["O", "4c", 0.0923, 0.7193, 0.654], ["O", "4c", 0.1212, 0.7542, 0.3134], ["O", "4c", 0.1851, 0.2625, 0.7092], ["O", "4c", 0.1997, 0.4193, 0.4837], ["O", "4c", 0.2168, 0.9342, 0.3009], ["O", "4c", 0.2417, 0.7301, 0.8853], ["O", "4c", 0.2432, 0.0989, 0.0977], ["O", "4c", 0.2326, 0.3, 0.0496], ["I", "2a", 0, 0, 0.6393], ["I", "2b", 0, 0.5, -0.1325]], "relaxed_in": "r²SCAN", "starting_structure": "a guess, made by putting other elements into a known structure and scaling its cell"}, "ground_state": {"method": "r²SCAN", "program": "our DFT code", "energy_above_hull_meV_per_atom": 8, "magnetic_order": "none"}, "notes_on_the_results": {"notes": ["Charges from +1 to −1 were calculated, in a supercell of 136 atoms whose images lie 13.5 Å apart. There, at one mean-value k-point, away from Γ, VASP relaxed ten defect structures with PBEsol, and then, with r²SCAN, the best at each charge that the defect held. A relaxation stops, often at its first step in the second functional, once it is predicted to gain under 4 meV more in the first or 8 meV in the second, and that gain is counted. One that runs out of steps may have up to 50 meV left. The size correction (after Kumagai and Oba) uses a static permittivity of 6.8 to 7.4 by axis. Of two sites it is on the one that is lowest at a charge of −1, by 0.04 eV in PBEsol. Its other charges were started only there, and on another site its levels may differ.", "VASP then ran HSE06 on two of the defect's structures and on the perfect cell, with the atoms held. Those are the states that were stable in r²SCAN or might become so, and the hybrid hasn't tested any other charge. The valence-band top is the perfect cell's highest level, moved by r²SCAN's step from its k-point to the true top, and the gap of 5.3 eV is HSE06's by our DFT code. These values leave out spin–orbit coupling, which narrows the ground state's gap by 0.15 eV.", "As the Fermi level rises through the gap, the defect's charge goes from 0 to −1. (0/−1) isn't settled: at a charge of 0, the study in r²SCAN, with self-interaction taken out, traps its hole, and the hybrid binds it less than that study does, and by under 0.6 eV if at all, on a structure from that study. It isn't known whether the defect can turn positive.", "Counting from the valence-band top, the study from r²SCAN's energies, in the same gap, has (0/−1) at 1.40 eV. That study's energy at a charge of 0 isn't plain r²SCAN's, whose self-interaction tends to spread a carrier. The trapped hole's energy is taken from its orbital, as calculated in the same structure without that carrier.", "At a charge of −1, it has 7 O at 2.67 to 3.10 Å and 2 I at 3.25 Å, where Ra had 7 O at 2.69 to 3.08 Å and 2 I at 3.36 Å.", "With self-interaction taken out, the study in r²SCAN traps a hole 1.40 eV from the valence-band top, at a charge of 0. Methods can differ by half an eV or more on such a carrier, even on one structure.", "These further numbers aren't settled. A state at a charge of 0 isn't counted, since a carrier is bound less than in r²SCAN with its self-interaction taken out. If it is counted, then by HSE06's own states, at 0 and −1, (0/−1) lies 0.21 eV above the valence-band top.", "No starting structure put a second hole into the first one's distortion, so a state with two may lie lower than any here, which would deepen its level or add one.", "HSE06 often makes so wide a gap too narrow, by a few tenths of an eV or, in the widest, by over 2 eV, so levels may lie further from one edge or both than is given, and one just inside the true gap may be missed.", "The remaining notes are on the crystal's structure and ground state.", "The crystal's relaxation moved far from the starting structure.", "The ground state's band edges weren't searched for again with spin–orbit coupling, so its gap with that may be too wide."]}, "run_times": {"this_property": ["Our DFT code, r²SCAN single point (68 atoms, 12 k-points): 42 s on 16 vCPUs (Intel Xeon).", "Our DFT code, HSE06 single point with band energies (68 atoms, 4 k-points, bands at 1 k-point): 6.4 min on 32 vCPUs (Intel Xeon).", "Our DFT code, r²SCAN single point with band energies (68 atoms, 45 k-points, bands at 4 k-points): 2.2 min on 16 vCPUs (Intel Xeon).", "Our DFT code, r²SCAN DFPT Γ-point phonons, permittivity and Born charges with their ground state (68 atoms, 12 k-points, 96-point k-mesh for the field's response in a reduced basis): 90 min on 32 vCPUs (Intel Xeon).", "pydefect, finite-size charge corrections, 23 runs: 2 to 4 s each on 4 vCPUs, summing to 58 s.", "Its runs, timed or not, include those on the perfect crystal, and the semilocal search for the defect's structures."]}}